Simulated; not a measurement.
{"step": "O2* → 2 O*", "covered_by": "PF3*, 3 in the cell, or 2.9 a nm²", "face": "Ir(111)", "about": "Part of a network of reactions for the thermal atomic layer deposition of Ir on itself. The slab was cut from the crystal at rev-vdW-DF2's lattice (a = 3.859 Å), and is 11.1 Å thick, with its lowest 67% of atoms held. In rev-vdW-DF2's tests of this slab with Cl, CO and an adatom, a finer k-mesh than the energies' moved an energy of adsorption by up to 0.02 eV (1.0%), a wider cell (where the site was the same) by 0.05 eV (2.3%), and more held layers by 0.06 eV (2.9%), where the percentages are of those energies' mean size.", "method": "Plane-wave PAW DFT in our DFT code. rev-vdW-DF2 made the structures and vibrations, from starts that learned potentials proposed, and r²SCAN+rVV10, optB88-vdW and RPBE are single points on those structures. optB88-vdW is close kin to rev-vdW-DF2, so their agreement shows little. RPBE has no dispersion, so it binds large fragments too weakly, to the slab and to each other. A star marks what is adsorbed. Energies are electronic, with no zero-point energy unless they say so. PET-MAD ran with D3 dispersion. The slab is Ir96, with its lowest 64 atoms held, in a cell of 1.03 nm² by 27.5 Å, with a dipole correction. Its k-mesh is 2×2 shifted for structures and 3×3 shifted for energies, which are extrapolated from a Gaussian smearing of 0.2 eV. Each energy had a search for lower electronic states. rev-vdW-DF2's also tested for a magnet, and the other methods have spin only where it found one. In a bond or a structure the slab's atoms are marked (s) and the layer's (l), and z is from the slab's highest atom under the layer alone. Atoms count as bonded within 1.22 times the sum of their covalent radii plus 0.1 Å, and hollows of different stacking aren't told apart. Wavenumbers are with the slab held still, so by the reduced mass the stretch of a bond to one of its atoms is too low, by up to about half where that atom is much the lighter. The layer is held still too, so the stretch of a heavy atom's bond to one of its light atoms can be several times too low. The layer's copies are spectators, and whatever the equation names is added to them. Every structure has that same count, which stay whole on the slab but are arranged anew, and its energy is taken against the layer alone, as its own search arranged it, which needn't be the lowest way. What is added can squeeze the spectators into the rest of a small cell, which can cost more than on a wide face at this coverage. Only a metal atom that is added, bare or in a complex, may bond to spectators, and not if one of its ligands is their like. Any other bond to one counts as another species, and so as another step. Whether such a layer would form, or last at a process's temperature, isn't tested here. Each reactant and product is at its lowest found, in a cell of its own with the whole layer. But O2* was sought by landing the free molecule, so a lower form may lie behind a barrier. A path may pass through such a form, and the values still count from the given one.", "the_layer_alone_in_rev-vdW-DF2": {"copies_by_their_bonds": {"P to 1 Ir": 3}}, "search": "The learned potential PET-MAD began 18 scans and 40 guesses with the bonds half made, tried tops in 112 further arrangements of the spectators, and refined the lowest. DFT tried 4 of its lowest paths, and a lower one may exist. Moves between sites, of the spectators too, are taken to be faster than the step.", "known_errors": ["Against 15 barriers of small molecules on Ru, Rh, Ir and NiAl, derived from measurements (three are those of functionals that match molecular beams, one of them RPBE), the mean absolute error was 0.41 eV (46% of the mean size) in rev-vdW-DF2, 0.50 (55%) in r²SCAN+rVV10, 0.35 (39%) in optB88-vdW and 0.16 (18%) in RPBE. On average rev-vdW-DF2 put the 7 from the gas 0.56 eV (77%) too low, the 5 splittings on the surface 0.29 eV (31%) too low and the 3 recombinations 0.28 eV (22%) too high. In rev-vdW-DF2, 29 differences between them of over 0.2 eV (0.87 on average) were 58% off, and 86% had the right sign. So rev-vdW-DF2 missed our pass mark (0.2 eV and 25%, with differences under 50% off and 85% right in sign). RPBE met it. Trends between faces are barely tested. No measured case had a halogen, a precursor or a large ligand, or was on Mo or a silicide.", "That check is of clean faces. Among spectators only two values were checked, water's binding among O on Ru and CO's barrier to burning among O on Rh (with 0.44 of a layer, against the measured 0.5), and the mean absolute error was 0.18 eV (20% of the mean size) in rev-vdW-DF2, 0.33 (37%) in r²SCAN+rVV10, 0.18 (21%) in optB88-vdW and 0.27 (30%) in RPBE. These are too few for a pass.", "A lower arrangement may exist. A fragment that is no step's reactant has seldom had such a start.", "Of 161 random states and tops on covered faces, a search twice as long from another seed found one lower by over 0.1 eV for 29 (18%), by 1.12 eV at most, and only a higher one for 25. It found one for 1 of the 2 that had none.", "In 14 random cases with no spin in the narrower cells, VASP's r²SCAN+rVV10 gave the saddles' heights over their two ends within 0.008 eV of this program's on average (1.0% of their mean size), and 0.04 eV at worst."], "outcome": "The top is a saddle that was converged on DFT's forces, with a negative curvature along its mode. DFT relaxations from its two sides gave the structures before and after it. Those could stop at 0.05 eV/Å, so either may be a shelf and no true minimum.", "top_above_the_reactants_eV": {"covered": {"rev-vdW-DF2": 0.14, "r²SCAN+rVV10": 0.23, "optB88-vdW": 0.11, "RPBE": 0.15, "range": "0.12 eV, 76% of their mean size (0.12 eV without RPBE)"}, "clean": {"rev-vdW-DF2": 0.13, "r²SCAN+rVV10": 0.22, "optB88-vdW": 0.1, "RPBE": 0.13}}, "top_above_the_free_molecule_eV": {"covered": {"rev-vdW-DF2": -1.41, "r²SCAN+rVV10": -1.29, "optB88-vdW": -1.48, "RPBE": -0.59, "range": "0.89 eV, 75% of their mean size (0.19 eV without RPBE)", "signs": "agree"}, "clean": {"rev-vdW-DF2": -1.46, "r²SCAN+rVV10": -1.32, "optB88-vdW": -1.51, "RPBE": -0.73}}, "top_above_the_products_eV": {"covered": {"rev-vdW-DF2": 2.39, "r²SCAN+rVV10": 2.67, "optB88-vdW": 2.35, "RPBE": 2.18, "range": "0.49 eV, 20% of their mean size (0.32 eV without RPBE)"}, "clean": {"rev-vdW-DF2": 2.5, "r²SCAN+rVV10": 2.8, "optB88-vdW": 2.47, "RPBE": 2.3}}, "reaction_energy_eV": {"covered": {"rev-vdW-DF2": -2.25, "r²SCAN+rVV10": -2.44, "optB88-vdW": -2.24, "RPBE": -2.02, "range": "0.42 eV, 19% of their mean size (0.20 eV without RPBE)", "signs": "agree"}, "clean": {"rev-vdW-DF2": -2.37, "r²SCAN+rVV10": -2.57, "optB88-vdW": -2.37, "RPBE": -2.16}}, "rise_of_the_top_from_the_clean_face_eV": {"rev-vdW-DF2": 0.05, "r²SCAN+rVV10": 0.04, "optB88-vdW": 0.03, "RPBE": 0.15, "range": "0.12 eV, of values near zero (0.02 eV without RPBE)", "signs": "too near zero to tell"}, "rates": {"about": "By transition-state theory, at kT/h over the highest in free energy of the top and the two sides, with no tunnelling, diffusion or count of equivalent paths. Where two fragments meet, a constant is per site, and is to be multiplied by both coverages. The adsorbate's atoms vibrate harmonically on a rigid slab, with imaginary modes and those under 50 cm⁻¹ raised to that, which understates the entropy of what is loosely bound. They leave out the layer's own vibrations and the entropy of its arrangements.", "°C": [200, 300, 400], "forward": {"rev-vdW-DF2_zero_point_change_to_the_top_eV": -0.03, "rev-vdW-DF2_prefactor_over_the_top_at_300_°C_per_s": "8.8e+12", "log10_rate_constant_per_s": {"rev-vdW-DF2": [11.8, 12.0, 12.2], "r²SCAN+rVV10": [10.8, 11.2, 11.5], "optB88-vdW": [12.1, 12.3, 12.4], "RPBE": [11.6, 11.9, 12.1], "range": [1.3, 1.1, 0.9], "range_without_RPBE": [1.3, 1.1, 0.9]}}, "backward": {"rev-vdW-DF2_zero_point_change_to_the_top_eV": -0.04, "rev-vdW-DF2_prefactor_over_the_top_at_300_°C_per_s": "2.0e+13", "log10_rate_constant_per_s": {"rev-vdW-DF2": [-11.8, -7.4, -4.3], "r²SCAN+rVV10": [-14.8, -9.9, -6.4], "optB88-vdW": [-11.4, -7.1, -4.0], "RPBE": [-9.6, -5.5, -2.7], "range": [5.2, 4.4, 3.7], "range_without_RPBE": [3.4, 2.8, 2.4]}}, "from_the_gas": {"about": "Of an ideal gas that is trapped at every collision, and then either leaves or takes this step, on 15 sites a nm². It assumes a free way to where the path begins, which may be a ready hole in the layer, so the real chance may be orders of magnitude lower.", "collisions_per_site_and_s_at_10_Pa": [14000.0, 13000.0, 12000.0], "log10_chance_per_collision_if_the_way_in_is_free": {"rev-vdW-DF2": [0.0, 0.0, 0.0], "r²SCAN+rVV10": [0.0, 0.0, 0.0], "optB88-vdW": [0.0, 0.0, 0.0], "RPBE": [0.0, 0.0, -0.1], "range": [0.0, 0.0, 0.1], "range_without_RPBE": [0.0, 0.0, 0.0]}}}, "in_rev-vdW-DF2": {"apart": {"O2*": "O to 1 Ir (×2)", "O*": "O to 3 Ir"}, "along_the_path": {"before": {"eV_against_the_top_on_the_structures_mesh": -0.14, "parting_O1–O2_Å": 1.41, "bonded": "O to 1 Ir (×2)"}, "top": {"eV_against_the_top_on_the_structures_mesh": 0.0, "parting_O1–O2_Å": 1.7, "bonded": "O to 1 Ir (×2)"}, "after": {"eV_against_the_top_on_the_structures_mesh": -1.25, "parting_O1–O2_Å": 3.18, "bonded": "O to 1 Ir; O to 3 Ir"}}, "at_the_top": {"bonds_to_the_slab_Å": {"O1–Ir(s)": [1.87], "O2–Ir(s)": [1.87]}, "bader_charge_e": -0.88, "bader_charges_e": {"O1": -0.45, "O2": -0.43}, "work_function_eV": {"the_layer_alone": 5.55, "with_it": 5.73}, "wavenumbers_cm-1": "383i 125 214 302 573 615", "to_the_nearest_spectators_Å": ["O1–P(l) 3.17", "O2–F(l) 3.89", "O1–F(l) 4.02"], "structure_Å": "O1 0.00 0.00 1.70; O2 0.82 -1.48 1.71; Ir(s) -0.28 0.41 -0.10; Ir(s) 1.05 -1.95 -0.09; P(l) -3.12 0.34 2.14; F(l) 3.84 -3.63 2.88; F(l) 3.56 1.43 2.92"}}, "doubts": ["The barrier to getting through the layer from the gas has no estimate here, and may be what limits this step."], "run_times": ["a search for a fragment's layers with the learned potential PET-MAD (128 atoms): 2,328 s on 16 vCPUs (AMD EPYC).", "anneals by molecular dynamics, and relaxations with a learned potential, and not DFT (108 atoms): 124 s on one shared H100.", "relaxations with a learned potential, and not DFT (108 atoms): 2 s on one shared H100.", "rev-vdW-DF2 relaxation of a slab in our DFT code, 5 runs (108 atoms): 72 to 145 s each on 16 vCPUs (AMD EPYC).", "rev-vdW-DF2 single point on a slab in our DFT code, with a search for lower electronic states, 3 runs (108 to 110 atoms): 36 to 588 s each on 16 vCPUs (AMD EPYC).", "a search for a fragment's poses with the learned potential PET-MAD (98 atoms): 191 s on 16 vCPUs (AMD EPYC).", "a search for a step's saddles with the learned potential PET-MAD, 2 runs (98 to 110 atoms): 664 to 1,892 s each on 16 vCPUs (AMD EPYC, Intel Xeon).", "a search for a fragment's poses among spectators with the learned potential PET-MAD (110 atoms): 446 s on 16 vCPUs (Intel Xeon).", "rev-vdW-DF2 search for a saddle and its ends in our DFT code, with the learned potential PET-MAD choosing the steps (110 atoms): 2,073 s on 16 vCPUs (AMD EPYC).", "r²SCAN+rVV10 single point on a slab in our DFT code, with a search for lower electronic states, 2 runs (108 to 110 atoms): 253 to 354 s each on 16 vCPUs (AMD EPYC).", "optB88-vdW single point on a slab in our DFT code, with a search for lower electronic states, 2 runs (108 to 110 atoms): 64 to 77 s each on 16 vCPUs (AMD EPYC).", "RPBE single point on a slab in our DFT code, with a search for lower electronic states, 2 runs (108 to 110 atoms): 71 s each on 16 vCPUs (AMD EPYC).", "rev-vdW-DF2 force constants of an adsorbate by finite differences in our DFT code (110 atoms): 328 s on 16 vCPUs (AMD EPYC)."]}